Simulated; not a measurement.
{"layers_of": "NH2", "formula": "H2N", "series": "Only the coverage changes.", "face": "θ-CuAl₂(101)", "about": "Part of a network of reactions for the thermal atomic layer deposition of CuAl2 on itself. The slab was cut from the crystal at rev-vdW-DF2's lattice (a = 6.044, c = 4.870 Å), and is 6.3 Å thick, with its lowest 42% of atoms held and Al and Cu outermost. In rev-vdW-DF2 its surface energy is 20% above that of the lowest face that was tried, (001), at chemical potentials midway between those of the film's equilibria with its two neighbouring solids. In rev-vdW-DF2's tests of this slab with Cl, CO and an adatom, a finer k-mesh than the energies' moved an energy of adsorption by up to 0.03 eV (2.5%), a wider cell (where the site was the same) by 0.01 eV (1.1%), and more held layers by 0.11 eV (10.4%), where the percentages are of those energies' mean size. By rev-vdW-DF2's static energies this ending would take up more Al even at the film's Al-poor limit, so a lone fragment here binds to a face that would probably be partly covered. The film is taken to be this form of the crystal, though it may grow in another, or be amorphous.", "method": "Plane-wave PAW DFT in our DFT code. rev-vdW-DF2 made the structures and vibrations, from starts that learned potentials proposed, and r²SCAN+rVV10, optB88-vdW and RPBE are single points on those structures. optB88-vdW is close kin to rev-vdW-DF2, so their agreement shows little. RPBE has no dispersion, so it binds large fragments too weakly, to the slab and to each other. A star marks what is adsorbed. Energies are electronic, with no zero-point energy unless they say so. PET-MAD ran with D3 dispersion. The slab is Al48Cu24, with its lowest 30 atoms held, in a cell of 1.41 nm² by 22.5 Å, with a dipole correction. Its k-mesh is 2×2 shifted for structures and 3×3 shifted for energies, which are extrapolated from a Gaussian smearing of 0.2 eV. Each energy had a search for lower electronic states. rev-vdW-DF2's also tested for a magnet, and the other methods have spin only where it found one. Each layer is the lowest that was found with every copy whole and touching the slab, and with no atom of the slab over about 1.8 Å from its site. It has to repeat with the cell, so an order that doesn't fit is missed. Copies may not come within bonding distance, of about 1.25 single bonds, except by metal, Si or B atoms, or as bare P. Nothing here tests a layer against breaking up, or against a compound of the film.", "known_errors": ["Against 9 binding energies of H, O and small molecules on Ru, Rh and Ir, derived from measurements, the mean absolute error was 0.33 eV (29% of the mean size) in rev-vdW-DF2, 0.49 (43%) in r²SCAN+rVV10, 0.33 (29%) in optB88-vdW and 0.29 (25%) in RPBE. In rev-vdW-DF2, all of them were too strong. RPBE's error is mostly that of NH₃ and two alkanes, which it binds too weakly or not at all. In rev-vdW-DF2, 7 differences between them of over 0.2 eV (0.61 on average) were 25% off, and 100% had the right sign. So rev-vdW-DF2 missed our pass mark (0.2 eV and 25%, with differences under 50% off and 85% right in sign). Trends between faces are barely tested. No measured case had a halogen, a precursor or a large ligand, or was on Mo or a compound.", "Against the 7 densest layers seen in vacuum on Ru and Rh, the mean absolute error was 0.10 of a layer (17% of the mean size) in rev-vdW-DF2, 0.14 (23%) in r²SCAN+rVV10, 0.10 (17%) in optB88-vdW and 0.08 (14%) in RPBE. Ours end where one more molecule binds by under 30 kT, partly at assumed temperatures, and Cl's and Br's were 56% and 31% too dense in rev-vdW-DF2, though slow sticking may limit the measured ones. Against 2 measured falls of binding with coverage on Ru, the mean absolute error was 0.18 eV (41% of the mean size) in rev-vdW-DF2, 0.15 (34%) in r²SCAN+rVV10, 0.18 (40%) in optB88-vdW and 0.07 (16%) in RPBE. So rev-vdW-DF2 met our pass mark (20% in the layers, and 0.2 eV and 50% in the falls). No measured case was of a large ligand, or on Mo or a compound.", "For 42 random fragments and faces, a search twice as long from another seed differed by 0.010 eV a copy on average over 216 counts (4% of their mean change with coverage), and 0.24 at worst, where no atom of the slab had moved by over 0.8 Å. Where one had, it was 0.037 eV a copy on average over 69 counts (11% of their mean change with coverage), and 0.23 at worst.", "In 54 random cases with no spin in the narrower cells, VASP's r²SCAN+rVV10 gave the changes in a copy's mean energy with coverage within 0.011 eV of this program's on average (2.4% of their mean size), and 0.05 eV at worst."], "search": "At each count the learned potential PET-MAD began 80 to 96 relaxations, of ordered and random arrangements and of changes to the lowest. Another learned potential also ranked the lowest, with short anneals. DFT relaxed up to 4 of each count, and a lower one may exist.", "reaction": "NH3(g) → NH2* + 0.5 H2(g)", "how_to_read": "A further copy's energy is the mean for those added since the row before. Structures have z from the clean slab's highest atom. Distances between copies leave out H. Only the last listed copy vibrates, with everything else still, and it needn't be a typical one.", "clean_face_in_rev-vdW-DF2": {"sides_Å": [[12.09, 0.0], [-3.02, 11.64]], "repeats_of_its_smallest_cell": 6, "work_function_eV": 4.6, "highest_atoms_Å": "Cu -0.02 5.92 -2.20; Cu 6.03 5.92 -2.20; Cu 3.01 2.04 -2.20; Cu 9.05 2.04 -2.20; Cu 9.05 9.81 -2.20; Cu 3.01 9.81 -2.20; Al 10.03 4.37 -1.84; Al 3.99 4.37 -1.84; Al 0.96 0.49 -1.84; Al 7.01 0.49 -1.84; Al 7.01 8.26 -1.84; Al 0.96 8.26 -1.84; Al 2.02 5.88 -0.70; Al 8.06 5.88 -0.70; Al 5.04 2.00 -0.70; Al 11.09 1.99 -0.70; Al -1.00 9.76 -0.70; Al 5.04 9.76 -0.70; Cu 0.02 4.31 -0.32; Cu 6.06 4.31 -0.31; Cu 3.04 0.43 -0.31; Cu 9.08 0.42 -0.32; Cu 9.08 8.19 -0.32; Cu 3.04 8.19 -0.32; Al 4.68 6.40 0.00; Al -1.36 6.40 0.00; Al 7.71 2.52 0.00; Al 1.66 2.52 0.00; Al 1.66 10.29 0.00; Al 7.71 10.28 0.00"}, "layers": [{"copies": 1, "per_nm²": 0.7, "each_further_copy_eV": {"rev-vdW-DF2": -0.94, "r²SCAN+rVV10": -1.13, "optB88-vdW": -0.99, "RPBE": -0.57, "range": "0.56 eV, 62% of their mean size (0.19 eV without RPBE)", "signs": "agree"}, "in_rev-vdW-DF2": {"copies_by_their_bonds": {"N to 1 Al and 1 Cu": 1}, "bonds_to_the_slab_Å": {"N–Al": "1.89", "N–Cu": "2.08"}, "mean_bader_charge_e": -0.69, "work_function_eV": 4.29, "largest_move_of_a_slab_atom_Å": 0.18, "the_last_copy's_wavenumbers_cm-1": "118 298 499 546 680 704 1511 3367 3450", "structure_Å": "N 2.41 1.64 1.29; H 3.19 2.03 1.83; H 1.77 1.19 1.96"}}, {"copies": 4, "per_nm²": 2.8, "mean_of_all_copies_eV": {"rev-vdW-DF2": -0.88, "r²SCAN+rVV10": -1.0, "optB88-vdW": -0.95, "RPBE": -0.47}, "in_rev-vdW-DF2": {"copies_by_their_bonds": {"N to 2 Al": 2, "N to 1 Al and 1 Cu": 2}, "bonds_to_the_slab_Å": {"N–Al": "1.89 to 2.00", "N–Cu": "2.08 to 2.10"}, "to_the_nearest_other_copy_Å": "3.08 to 4.56", "mean_bader_charge_e": -0.81, "work_function_eV": 3.48, "largest_move_of_a_slab_atom_Å": 0.93, "the_last_copy_is_bonded": "N to 1 Al and 1 Cu", "the_last_copy's_wavenumbers_cm-1": "112 287 491 523 652 688 1502 3363 3451", "structure_Å": "N 2.41 4.55 0.92; H 3.45 4.60 0.90; H 2.16 4.53 1.92; N 0.18 6.65 1.38; H 0.31 7.59 1.79; H 0.02 5.99 2.16; N 2.14 1.50 1.28; H 2.80 1.71 2.04; H 1.36 0.99 1.69; N 8.47 9.50 1.29; H 9.27 9.79 1.85; H 7.77 9.09 1.92"}}, {"copies": 6, "per_nm²": 4.3, "mean_of_all_copies_eV": {"rev-vdW-DF2": -0.88, "r²SCAN+rVV10": -0.98, "optB88-vdW": -0.95, "RPBE": -0.45}, "in_rev-vdW-DF2": {"copies_by_their_bonds": {"N to 2 Al": 4, "N to 1 Al and 1 Cu": 2}, "bonds_to_the_slab_Å": {"N–Al": "1.90 to 2.02", "N–Cu": "2.09 to 2.14"}, "to_the_nearest_other_copy_Å": "3.07 to 3.58", "mean_bader_charge_e": -0.84, "work_function_eV": 3.0, "largest_move_of_a_slab_atom_Å": 0.92, "the_last_copy_is_bonded": "N to 1 Al and 1 Cu", "the_last_copy's_wavenumbers_cm-1": "139 245 475 508 639 655 1496 3341 3433", "structure_Å": "N 2.36 4.56 0.82; H 3.39 4.58 0.73; H 2.17 4.55 1.83; N 0.20 6.71 1.38; H 0.35 7.68 1.68; H 0.14 6.13 2.22; N 2.08 1.54 1.26; H 2.73 1.77 2.02; H 1.31 1.01 1.67; N 9.39 5.58 1.36; H 9.29 6.03 2.27; H 9.51 4.57 1.52; N 6.53 6.76 1.37; H 6.23 6.05 2.05; H 6.77 7.61 1.90; N 8.66 9.64 1.29; H 9.54 9.93 1.73; H 8.02 9.38 2.05"}}, {"copies": 8, "per_nm²": 5.7, "mean_of_all_copies_eV": {"rev-vdW-DF2": -0.81, "r²SCAN+rVV10": -0.92, "optB88-vdW": -0.88, "RPBE": -0.39}, "in_rev-vdW-DF2": {"copies_by_their_bonds": {"N to 1 Al and 1 Cu": 4, "N to 2 Al": 4}, "bonds_to_the_slab_Å": {"N–Al": "1.89 to 2.02", "N–Cu": "2.09 to 2.17"}, "to_the_nearest_other_copy_Å": "3.06 to 4.17", "mean_bader_charge_e": -0.83, "work_function_eV": 2.6, "largest_move_of_a_slab_atom_Å": 0.88, "the_last_copy_is_bonded": "N to 1 Al and 1 Cu", "the_last_copy's_wavenumbers_cm-1": "148 227 470 505 632 643 1492 3333 3426", "structure_Å": "N 2.61 9.59 1.31; H 3.50 9.93 1.69; H 2.03 9.29 2.09; N 2.38 4.56 0.82; H 3.41 4.60 0.76; H 2.16 4.56 1.83; N 8.32 1.59 1.31; H 9.12 1.89 1.87; H 7.63 1.17 1.95; N 0.24 6.74 1.36; H 0.34 7.72 1.63; H 0.19 6.19 2.23; N 2.02 1.55 1.28; H 2.65 1.77 2.06; H 1.23 1.03 1.65; N 9.43 5.60 1.45; H 9.31 6.12 2.33; H 9.60 4.62 1.68; N 6.61 6.84 1.38; H 6.32 6.23 2.16; H 6.90 7.74 1.78; N 8.73 9.67 1.30; H 9.62 9.95 1.72; H 8.09 9.45 2.06"}}, {"copies": 10, "per_nm²": 7.1, "mean_of_all_copies_eV": {"rev-vdW-DF2": -0.76, "r²SCAN+rVV10": -0.85, "optB88-vdW": -0.83, "RPBE": -0.33}, "in_rev-vdW-DF2": {"copies_by_their_bonds": {"N to 2 Al": 4, "N to 1 Al and 1 Cu": 4, "N to 1 Al": 2}, "bonds_to_the_slab_Å": {"N–Al": "1.85 to 2.03", "N–Cu": "2.07 to 2.10"}, "to_the_nearest_other_copy_Å": "3.02 to 3.25", "mean_bader_charge_e": -0.81, "work_function_eV": 2.65, "largest_move_of_a_slab_atom_Å": 0.76, "the_last_copy_is_bonded": "N to 1 Al", "the_last_copy's_wavenumbers_cm-1": "105 144 328 446 521 627 1494 3369 3457", "structure_Å": "N 2.36 4.79 0.90; H 3.36 4.82 1.15; H 1.83 5.03 1.75; N 8.40 4.79 0.90; H 9.40 4.82 1.15; H 7.87 5.03 1.74; N 2.30 1.74 1.38; H 3.15 2.00 1.90; H 1.61 1.46 2.08; N 8.34 1.74 1.38; H 9.19 2.00 1.90; H 7.65 1.46 2.08; N 11.41 0.35 1.00; H 12.42 0.19 1.17; H 10.96 0.49 1.91; N 5.37 0.34 1.00; H 6.37 0.19 1.17; H 4.91 0.49 1.91; N 2.01 9.00 1.31; H 2.60 9.22 2.12; H 1.30 8.31 1.60; N 8.05 9.00 1.31; H 8.65 9.22 2.12; H 7.34 8.31 1.60; N -0.37 6.82 1.72; H -0.94 7.30 2.41; H -0.15 5.89 2.09; N 5.68 6.83 1.72; H 5.10 7.31 2.41; H 5.90 5.90 2.09"}}, {"copies": 12, "per_nm²": 8.5, "mean_of_all_copies_eV": {"rev-vdW-DF2": -0.69, "r²SCAN+rVV10": -0.78, "optB88-vdW": -0.76, "RPBE": -0.22}, "in_rev-vdW-DF2": {"copies_by_their_bonds": {"N to 2 Al": 6, "N to 1 Al and 1 Cu": 5, "N to 1 Al": 1}, "bonds_to_the_slab_Å": {"N–Al": "1.87 to 2.03", "N–Cu": "1.98 to 2.10"}, "to_the_nearest_other_copy_Å": "2.89 to 3.12", "work_function_eV": 2.35, "largest_move_of_a_slab_atom_Å": 1.65, "the_last_copy_is_bonded": "N to 1 Al", "the_last_copy's_wavenumbers_cm-1": "127 178 356 431 499 631 1483 3381 3472", "structure_Å": "N 11.40 0.28 1.02; H 12.42 0.19 1.16; H 11.00 0.50 1.94; N 8.61 1.85 1.35; H 9.28 1.68 2.11; H 7.69 1.89 1.80; N 8.20 4.85 1.11; H 8.84 5.32 1.77; H 7.35 4.59 1.63; N 2.17 1.69 1.41; H 2.99 1.93 1.97; H 1.43 1.47 2.08; N 2.08 4.78 0.99; H 3.00 4.95 1.43; H 1.36 4.94 1.71; N 5.97 9.91 1.01; H 5.90 8.98 1.48; H 5.68 10.64 1.68; N 5.29 3.08 0.97; H 4.45 3.48 1.40; H 5.96 2.94 1.73; N 8.65 8.95 1.53; H 8.08 8.32 2.10; H 9.53 9.12 2.02; N -0.08 9.77 1.07; H -0.15 8.84 1.51; H -0.39 10.47 1.76; N 2.67 8.85 1.51; H 2.16 8.17 2.08; H 3.54 9.08 1.98; N 5.35 0.15 1.14; H 6.36 0.10 1.31; H 4.91 0.32 2.05; N 5.44 6.92 1.67; H 6.15 6.33 2.11; H 4.66 7.01 2.32"}}, {"copies": 14, "per_nm²": 9.9, "mean_of_all_copies_eV": {"rev-vdW-DF2": -0.65, "r²SCAN+rVV10": -0.74, "optB88-vdW": -0.72, "RPBE": -0.17}, "in_rev-vdW-DF2": {"copies_by_their_bonds": {"N to 1 Al and 1 Cu": 6, "N to 2 Al": 6, "N to 1 Al": 2}, "bonds_to_the_slab_Å": {"N–Al": "1.87 to 2.04", "N–Cu": "2.01 to 2.11"}, "to_the_nearest_other_copy_Å": "2.93 to 3.16", "mean_bader_charge_e": -0.81, "work_function_eV": 2.2, "largest_move_of_a_slab_atom_Å": 0.86, "the_last_copy_is_bonded": "N to 2 Al", "the_last_copy's_wavenumbers_cm-1": "168 356 470 493 793 850 1462 3257 3347", "structure_Å": "N 5.40 6.81 1.68; H 5.99 6.13 2.16; H 4.62 7.05 2.30; N -0.65 6.81 1.68; H -0.05 6.14 2.16; H -1.43 7.05 2.30; N 5.26 3.12 1.00; H 4.45 3.60 1.42; H 5.91 2.95 1.78; N -0.79 3.12 1.00; H -1.59 3.60 1.42; H -0.13 2.95 1.78; N -0.12 9.87 1.09; H -0.18 8.95 1.58; H -0.40 10.61 1.74; N 5.93 9.87 1.09; H 5.87 8.96 1.59; H 5.65 10.62 1.73; N 2.37 4.87 1.03; H 3.28 5.18 1.41; H 1.70 4.91 1.81; N 8.42 4.87 1.03; H 9.33 5.18 1.41; H 7.75 4.91 1.82; N 8.23 1.78 1.30; H 9.00 1.89 1.97; H 7.40 1.58 1.87; N 2.19 1.79 1.30; H 2.96 1.89 1.97; H 1.36 1.58 1.86; N 2.60 8.84 1.48; H 2.05 8.17 2.02; H 3.43 9.10 2.01; N 8.65 8.84 1.48; H 8.09 8.17 2.02; H 9.48 9.10 2.01; N 11.36 0.16 1.09; H 12.39 0.08 1.17; H 11.00 0.31 2.04; N 5.32 0.16 1.09; H 6.34 0.08 1.17; H 4.95 0.31 2.04"}}, {"copies": 16, "per_nm²": 11.4, "mean_of_all_copies_eV": {"rev-vdW-DF2": -0.57, "r²SCAN+rVV10": -0.66, "optB88-vdW": -0.64, "RPBE": -0.05}, "in_rev-vdW-DF2": {"copies_by_their_bonds": {"N to 2 Al": 8, "N to 1 Al and 1 Cu": 6, "N to 1 Al": 2}, "bonds_to_the_slab_Å": {"N–Al": "1.93 to 2.05", "N–Cu": "2.08 to 2.13"}, "to_the_nearest_other_copy_Å": "2.76 to 3.00", "mean_bader_charge_e": -0.82, "work_function_eV": 2.15, "largest_move_of_a_slab_atom_Å": 0.73, "the_last_copy_is_bonded": "N to 2 Al", "the_last_copy's_wavenumbers_cm-1": "176 395 488 521 779 853 1465 3281 3374", "structure_Å": "N 4.10 5.61 2.00; H 4.85 5.35 2.65; H 3.53 6.30 2.50; N -1.94 5.62 2.00; H -1.20 5.36 2.65; H -2.52 6.30 2.50; N 5.06 2.96 1.02; H 4.32 3.56 1.40; H 5.75 2.84 1.77; N -0.99 2.96 1.02; H -1.73 3.56 1.40; H -0.30 2.84 1.77; N -0.17 9.93 1.13; H -0.29 9.20 1.84; H -0.42 10.82 1.57; N 5.87 9.93 1.13; H 5.75 9.20 1.85; H 5.63 10.82 1.57; N 1.84 4.43 0.95; H 2.72 4.65 1.49; H 1.09 4.38 1.65; N 7.89 4.43 0.95; H 8.77 4.65 1.49; H 7.14 4.38 1.65; N 0.38 6.85 1.01; H 0.45 6.72 2.02; H 0.46 7.84 0.81; N 6.42 6.84 1.01; H 6.50 6.71 2.03; H 6.50 7.84 0.81; N 8.15 1.51 1.27; H 8.93 1.81 1.87; H 7.39 1.25 1.90; N 2.11 1.51 1.27; H 2.88 1.81 1.87; H 1.34 1.25 1.90; N 2.61 8.87 1.47; H 2.17 8.19 2.09; H 3.44 9.23 1.94; N 8.65 8.87 1.47; H 8.21 8.19 2.09; H 9.49 9.23 1.94; N 11.40 0.06 1.07; H 12.42 -0.05 1.10; H 11.08 0.20 2.04; N 5.35 0.06 1.07; H 6.37 -0.05 1.10; H 5.03 0.20 2.04"}}, {"copies": 18, "per_nm²": 12.8, "each_further_copy_eV": {"rev-vdW-DF2": 1.0, "r²SCAN+rVV10": 0.87, "optB88-vdW": 0.87, "RPBE": 1.63, "range": "0.76 eV, 70% of their mean size (0.13 eV without RPBE)", "signs": "agree"}, "mean_of_all_copies_eV": {"rev-vdW-DF2": -0.39, "r²SCAN+rVV10": -0.49, "optB88-vdW": -0.48, "RPBE": 0.13}, "in_rev-vdW-DF2": {"copies_by_their_bonds": {"N to 2 Al": 6, "N to 1 Al": 6, "N to 1 Al and 1 Cu": 6}, "bonds_to_the_slab_Å": {"N–Al": "1.90 to 1.95", "N–Cu": "2.00"}, "to_the_nearest_other_copy_Å": "2.67 to 2.79", "work_function_eV": 2.32, "largest_move_of_a_slab_atom_Å": 0.79, "the_last_copy_is_bonded": "N to 1 Al", "the_last_copy's_wavenumbers_cm-1": "156 284 460 475 505 691 1526 3408 3504", "structure_Å": "N 4.87 0.10 1.06; H 4.06 0.21 1.69; H 5.68 0.42 1.62; N 10.91 0.10 1.06; H 10.10 0.21 1.69; H 11.72 0.42 1.62; N -1.16 7.86 1.06; H -0.34 8.19 1.61; H -1.96 7.97 1.70; N 4.88 7.86 1.06; H 5.70 8.18 1.61; H 4.09 7.97 1.70; N 1.52 1.52 2.05; H 1.82 0.63 2.44; H 1.61 2.21 2.79; N 7.56 1.51 2.05; H 7.87 0.63 2.44; H 7.65 2.21 2.79; N 1.85 3.98 1.06; H 2.66 4.29 1.63; H 1.04 4.09 1.69; N 7.89 3.98 1.06; H 8.70 4.29 1.63; H 7.08 4.09 1.69; N 4.94 10.63 0.82; H 5.55 10.39 1.61; H 4.12 11.11 1.19; N -1.11 10.64 0.82; H -0.50 10.39 1.61; H -1.93 11.11 1.18; N 4.57 5.40 2.05; H 4.67 6.10 2.79; H 4.86 4.51 2.44; N -1.48 5.40 2.05; H -1.37 6.10 2.79; H -1.19 4.51 2.44; N 4.94 2.88 0.81; H 4.12 3.36 1.17; H 5.54 2.63 1.61; N -1.11 2.88 0.82; H -1.92 3.36 1.18; H -0.50 2.63 1.61; N 7.98 6.75 0.82; H 7.16 7.21 1.20; H 8.60 6.51 1.60; N 1.94 6.75 0.82; H 1.12 7.21 1.21; H 2.56 6.51 1.61; N 7.56 9.28 2.05; H 7.88 8.39 2.43; H 7.65 9.98 2.79; N 1.52 9.28 2.05; H 1.84 8.40 2.43; H 1.61 9.98 2.79"}}], "denser_layers": "With 19 copies DFT's relaxations left no such layer: one of the slab's atoms left its site (1 start). So the last row is where the search ended, and a real layer may saturate before or after it.", "lower_structures": ["In rev-vdW-DF2, with 16 in the cell, a start in which one of the slab's atoms left its site ended 0.95 eV a cell lower, so that layer is at best metastable.", "In rev-vdW-DF2, with 18 in the cell, a start in which one of the slab's atoms left its site ended 3.20 eV a cell lower, so that layer is at best metastable."], "whether_the_methods_agree_on_further_copies": {"margin_eV": 0.05, "on_each_member's_sign": {"agree": 2, "disagree": 0}, "on_each_pair's_order": {"agree": 1, "disagree": 0}}, "doubts": ["Some of these results are doubtful; see the notes after them."], "notes_on_the_results": {"doubts": ["With 4, 6, 8, 12, 14 in the cell, atoms of the slab move by up to 1.6 Å, which the listed structures don't show. So those energies include a lifting of atoms or a rebuilding of the face, which wasn't searched for itself. They can lie several eV a cell above the lowest, so no further copy's energy is listed between such a row and the next."]}, "run_times": ["a search for a fragment's layers with the learned potential PET-MAD (144 atoms): 5,491 s on 16 vCPUs (AMD EPYC).", "anneals by molecular dynamics, and relaxations with a learned potential, and not DFT, 10 runs (75 to 129 atoms): 84 to 144 s each on one shared H100.", "relaxations with a learned potential, and not DFT, 10 runs (75 to 129 atoms): 1 to 5 s each on one shared H100.", "rev-vdW-DF2 relaxation of a slab in our DFT code, 38 runs (72 to 129 atoms): 53 to 514 s each on 16 vCPUs (AMD EPYC, Intel Xeon).", "rev-vdW-DF2 single point on a slab in our DFT code, with a search for lower electronic states, 11 runs (72 to 126 atoms): 18 to 340 s each on 16 vCPUs (AMD EPYC, Intel Xeon).", "r²SCAN+rVV10 single point on a slab in our DFT code, with a search for lower electronic states, 10 runs (72 to 126 atoms): 106 to 404 s each on 16 vCPUs (AMD EPYC, Intel Xeon).", "optB88-vdW single point on a slab in our DFT code, with a search for lower electronic states, 10 runs (72 to 126 atoms): 28 to 132 s each on 16 vCPUs (AMD EPYC, Intel Xeon).", "RPBE single point on a slab in our DFT code, with a search for lower electronic states, 10 runs (72 to 126 atoms): 21 to 120 s each on 16 vCPUs (AMD EPYC, Intel Xeon).", "rev-vdW-DF2 force constants of an adsorbate by finite differences in our DFT code, 9 runs (75 to 126 atoms): 199 to 489 s each on 16 vCPUs (AMD EPYC, Intel Xeon)."]}